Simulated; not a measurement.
{"reaction": "[Hf(H₂O)₈]⁴⁺ + Cl⁻ ⇌ [HfCl(H₂O)₇]³⁺ + H₂O", "what": "Binding of Cl⁻, to give Hf(IV) with 1 × chloride, at a net charge of +3", "ligand": {"name": "chloride", "as_a_neutral_molecule": "HCl", "SMILES_without_its_movable_protons,_and_with_its_donors_numbered": "[Cl-:1]"}, "about": "An equilibrium in water at 25 °C and infinite dilution, of the sort that decides what wet etches, cleans and polishes dissolve and keep in solution. A complex here has one central atom, and is given in its lowest form found, with whatever number of bound waters that has. Ions and ligands are crossed to fill series, so many of these species would really precipitate, polymerise or react further, or form too slowly to be seen, and none of that is considered.", "series": ["Binding of Cl⁻, to give M(IV) with 1 × chloride, at a net charge of +3", "Binding of L, with a charge of −1, to give Hf(IV) with 1 × L, at a net charge of +3", "Binding of Cl⁻, to give Hf(IV) with n × chloride, at a net charge of +4 − n"], "method": {"solvent": "There are two models of the water, both inside a continuum. The fuller one gives each solute 12 explicit outer waters, beyond any that are bound to its centre. The other has no outer waters. The continuum has no hydrogen bonds, and hydrates small or highly charged ions too weakly, so without outer waters a reaction that neutralises charge is often too favourable by many powers of ten.", "structures": "The learned potential OrbMol-v2, with a cheap continuum and corrections from DFT, searched the number of bound waters, the donors, the protons' places, the shape and the conformation. The lowest forms were then relaxed in B3LYP-D4 by PySCF, in C-PCM water with SMD's radii, with def2-SVP on H to F, def2-TZVP on heavier atoms (less the main groups' f functions), and diffuse functions on N, chalcogens and halogens. They were ranked by their free energy in ωB97M-V, the main method, less 8 kJ/mol for each bound water, which is our estimate of its gain from outer waters. The lowest was given outer waters, as were any close second and any likely form with one or two more bound waters, which may last only among outer ones. The lowest of those was then taken, by that method and the potential's vibrations, or by DFT's own where those were in doubt. It's used in every method. The model with no outer waters uses the form from which that cluster was begun, which needn't be its own lowest. Except under its clusters, a species is described below as it is with no outer waters.", "outer_waters": "The learned potential searched about 250 arrangements of the outer waters on that form, and B3LYP-D4 relaxed the whole of the likeliest cluster in which the solute keeps its protons and ligands. Its vibrations are from one-sided differences of DFT's forces, less the potential's estimate of their anharmonic error. A solute X has the chemical potential of X(H₂O)₁₂, less that of (H₂O)₁₂ at a twelfth of the liquid's concentration. One minimum so stands for the liquid's many arrangements. Bound waters may come off as it relaxes, which leaves more than 12 outer ones, and those further ones are subtracted at water's own chemical potential. The solute's conformation isn't searched again among the waters, so it may keep an inner hydrogen bond that they would really open. A free ligand, or an ion with only water's ligands, usually has the mean of two or three independent searches. Any CCSD(T) value with outer waters is ωB97M-V's, plus what CCSD(T) changes in the reaction without them, in which each proton is for this counted as H₃O⁺ less H₂O. There is none if a species has another form among the waters.", "free_energies": "All methods share the terms for nuclear motion: a rigid rotor with B3LYP-D4's unscaled harmonic vibrations, from differences of its forces, with Grimme's free-rotor entropy for modes under about 100 cm⁻¹. Small imaginary wavenumbers, which waters' nearly free turns often give, count as real. The terms include the spin's multiplicity and the symmetry number, which for a complex and its clusters is that of its donors on the nearest ideal polyhedron, halved if it's chiral and its ligand isn't. A linear complex has the whole molecule's, if that is larger. Other forms, conformers and orbital degeneracy aren't counted. Solutes are at 1 mol/L, and water is the pure liquid.", "stand_ins": "So it searched again, with a closed-shell element standing in for the centre, for the outer waters of [Hf(H₂O)₈]⁴⁺, and for the outer waters of [HfCl(H₂O)₇]³⁺. DFT relaxed both results with the real element, and the second was taken if it was clearly lower or a new form.", "energies": "Final energies are single points by PySCF, in the def2-TZVPD basis with density fitting, in SMD's continuum of water at 25 °C, with SMD18's radii for Br and I and at least 2 Å for each metal. Elements past Kr have def2's scalar-relativistic core potentials, and there is no other relativity, no spin–orbit coupling and no counterpoise correction. The second continuum is C-PCM, with 1.2 times the van der Waals radii (1.32 Å for H, and at least 2.4 Å for metals) and no surface tensions. The values in a vacuum are on the same structures. There most ions with two or more negative charges don't bind their last electrons, which only the basis holds in. CCSD(T) is a composite estimate of its basis limit in a vacuum, with ωB97M-V's solvation energy added: Hartree–Fock in quadruple zeta, MP2's correlation extrapolated from triple and quadruple zeta (both by PySCF), and Psi4's DLPNO-CCSD(T) less its local MP2 in triple zeta, with its normal cut-offs, but for a tight one on pairs and looser ones on triples. The bases are jun-cc-pV(n+d)Z for H, B to F and Al to Cl, cc-pwCVnZ for the d block, and aug-cc-pwCVnZ less its highest diffuse shell for the heavier p block, with core potentials from Cu on. The d block's outer cores and the heavier p block's d shells are correlated, and other cores are frozen. On 14 small reactions of ours, the local approximation was 0.014 eV (0.6% of their mean size) from canonical CCSD(T) on average, and at most 0.04 eV (3%), and bound every complex a little too weakly.", "water": "With outer waters, a water molecule's chemical potential is the step from (H₂O)₁₂ to (H₂O)₁₃, by the means of about 16 searches of each. Without them, it's that of one molecule in the continuum, at 55.34 mol/L.", "properties": "Charges, spins and Wiberg's bond orders are of ωB97M-V's orbitals in SMD, in intrinsic atomic orbitals that are built on the free atoms' Hartree–Fock orbitals. The frontier levels are that calculation's too, where the lowest empty one is often a diffuse state, and the dipole is about the centre of mass.", "tests": "Of 464 species that were searched again with twice the starts, 13 came out over 14 kJ/mol lower with outer waters, which is 2.5 powers of ten in a constant, and 13 as much higher. The largest fall was 25 kJ/mol. Of 925 searches of outer waters on ions that had several, 1 ended over 25 kJ/mol above their middle one, or the lower of two. Such a stray is left out, but wouldn't be noticed in a complex with a ligand, which nearly always has only one. In 189 reactions with no outer waters, ωB97M-V/def2-QZVPPD was 2.9 kJ/mol from the main method on average (4.2% of their free energies' mean size). In 189 reactions with no outer waters, ωB97M-V by Psi4 was 0.9 kJ/mol from the main method on average (1.3% of their free energies' mean size).", "runs": "The runs below include those on rival forms, whose warnings needn't apply to the forms that are used."}, "results": [{"model": "with 12 outer waters", "equation": "[Hf(H₂O)₈]⁴⁺ + Cl⁻ ⇌ [HfCl(H₂O)₇]³⁺ + H₂O", "known_error": "Against 553 binding constants that were measured, or follow from measured constants, ωB97M-V's values with 12 outer waters were 2.5 powers of ten off on average (50% of their mean size), with a mean error of +1.8. The other methods' average misses were: PBE0-D3(BJ) 3.3, r²SCAN-D4 2.9, CCSD(T) 2.5 (on 131). Between like-charged cases that differ only in the ion or the ligand, the 2741 changes were off by 67% of their measured mean size, and 92% of the 1754 of a power of ten or more had the right sign. Within one oxidation state, the 2708 changes were off by 67% of their measured mean size, and 92% of the 1736 of a power of ten or more had the right sign. The check of ωB97M-V, whose marks were 2 powers of ten, 50% and 85%, was missed. For the 270 with a ligand that we class, like this one, as binding by one donor, the mean error was +0.3, with a standard deviation of 1.9. For the 3 with this case's charges, the mean error was +0.4. For the 39 with this ligand, the mean error was −1.0, with a standard deviation of 2.0. Too few have this ion to give an error for those.", "scatter": "Independent searches of one solute's outer waters scatter by about 6 kJ/mol, which here is a standard deviation of about 1.3 in the value.", "log₁₀ K of binding": {"ωB97M-V": -6.3, "PBE0-D3(BJ)": -5.3, "r²SCAN-D4": -6.1, "CCSD(T)": -4.0}, "agreement": "The 4 methods agree in sign, and span 2.3, or 37% of ωB97M-V's value. They share the structures and the model of the water, whose errors aren't in that spread."}, {"model": "with no outer waters", "equation": "[Hf(H₂O)₈]⁴⁺ + Cl⁻ ⇌ [HfCl(H₂O)₇]³⁺ + H₂O", "known_error": "Against 553 binding constants that were measured, or follow from measured constants, ωB97M-V's values with no outer waters were 9.3 powers of ten off on average (185% of their mean size), with a mean error of +9.3. The other methods' average misses were: PBE0-D3(BJ) 10.0, r²SCAN-D4 10.1, LC-ωPBE-D3(BJ) 10.4, CCSD(T) 9.1 (on 188). Between like-charged cases that differ only in the ion or the ligand, the 2741 changes were off by 121% of their measured mean size, and 93% of the 1754 of a power of ten or more had the right sign. Within one oxidation state, the 2708 changes were off by 120% of their measured mean size, and 93% of the 1736 of a power of ten or more had the right sign. The check of ωB97M-V, whose marks were 2 powers of ten, 50% and 85%, was missed. For the 270 with a ligand that we class, like this one, as binding by one donor, the mean error was +6.9, with a standard deviation of 5.1. For the 3 with this case's charges, the mean error was +13.9. For the 39 with this ligand, the mean error was +8.3, with a standard deviation of 4.2. Too few have this ion to give an error for those.", "log₁₀ K of binding": {"ωB97M-V": 7.9, "PBE0-D3(BJ)": 9.0, "r²SCAN-D4": 8.8, "LC-ωPBE-D3(BJ)": 8.6, "CCSD(T)": 10.2}, "agreement": "The 5 methods agree in sign, and span 2.3, or 29% of ωB97M-V's value. They share the structures and the model of the water, whose errors aren't in that spread.", "in_another_continuum": {"ωB97M-V in C-PCM": 11.6}}], "free_energy's_parts_kJ_per_mol": {"ωB97M-V energy in a vacuum": -1547.0, "ωB97M-V SMD solvation": 1503.4, "B3LYP-D4 nuclear motion, with spin and symmetry": -1.3, "total with no outer waters": -45.0, "ωB97M-V change to the model with outer waters": 81.2, "total with 12 outer waters": 36.2}, "species": [{"species": "[Hf(H₂O)₈]⁴⁺", "spin": "singlet", "coordination_number": 8, "shape": "square antiprismatic", "bonds_to_the_centre": [{"donor": "H₂O", "B3LYP-D4_lengths_Å": [2.205, 2.208, 2.213, 2.215, 2.226, 2.226, 2.236, 2.238], "ωB97M-V_bond_orders": [0.44, 0.44, 0.44, 0.44, 0.42, 0.42, 0.41, 0.41]}], "ωB97M-V_charges_e": {"Hf": 1.9, "H₂O, on average": 0.26}, "most_positive_proton": {"on": "O", "ωB97M-V_charge_e": 0.459, "B3LYP-D4_bond_length_Å": 0.972}, "ωB97M-V_levels_eV": {"highest filled": -13.259, "lowest empty": 0.146}, "ωB97M-V_dipole_D": 3.42, "ωB97M-V_SMD_solvation_energy_kJ_per_mol": -3218.9, "CCSD_T1_diagnostic": 0.0109, "B3LYP-D4_zero_point_energy_kJ_per_mol": 524.6, "B3LYP-D4_symmetric_stretch_of_the_bonds_to_the_centre_cm⁻¹": 451, "symmetry_number": 8, "searched": {"relaxations by the learned potential": 264, "constitutions ranked by DFT": 9, "forms that DFT began to relax": 6}, "other_forms": [{"form": "[Hf(H₂O)₉]⁴⁺", "spin": "singlet", "shape": "tricapped trigonal prismatic", "donors": {"H₂O": 9}, "free_energy_above_it_with_no_outer_waters_kJ_per_mol": {"ωB97M-V": 25.0, "PBE0-D3(BJ)": 31.4, "r²SCAN-D4": 23.8, "LC-ωPBE-D3(BJ)": 32.3}}], "its_clusters_with_outer_waters": [{"hydrogen_bonds_given_to_the_outer_waters": 14, "hydrogen_bonds_taken_from_them": 0, "ωB97M-V_charge_on_them_e": 1.17, "B3LYP-D4_bonds_to_the_centre_Å": {"H₂O": [2.179, 2.181, 2.216, 2.218, 2.221, 2.221, 2.275, 2.276]}, "ωB97M-V_chemical_potential_less_that_with_no_outer_waters_kJ_per_mol": -117.5}, {"hydrogen_bonds_given_to_the_outer_waters": 14, "hydrogen_bonds_taken_from_them": 0, "ωB97M-V_charge_on_them_e": 1.15, "B3LYP-D4_bonds_to_the_centre_Å": {"H₂O": [2.181, 2.189, 2.198, 2.204, 2.215, 2.224, 2.295, 2.298]}, "ωB97M-V_chemical_potential_less_that_with_no_outer_waters_kJ_per_mol": -113.2}, {"hydrogen_bonds_given_to_the_outer_waters": 12, "hydrogen_bonds_taken_from_them": 0, "ωB97M-V_charge_on_them_e": 1.1, "B3LYP-D4_bonds_to_the_centre_Å": {"H₂O": [2.186, 2.203, 2.214, 2.221, 2.223, 2.229, 2.233, 2.255]}, "ωB97M-V_chemical_potential_less_that_with_no_outer_waters_kJ_per_mol": -114.0}]}, {"species": "Cl⁻", "spin": "singlet", "ωB97M-V_most_negative_donor's_charge_e": -1.0, "ωB97M-V_levels_eV": {"highest filled": -8.9, "lowest empty": 2.17}, "ωB97M-V_dipole_D": 0.0, "ωB97M-V_SMD_solvation_energy_kJ_per_mol": -269.7, "CCSD_T1_diagnostic": 0.0066, "B3LYP-D4_zero_point_energy_kJ_per_mol": 0.0, "symmetry_number": 1, "its_clusters_with_outer_waters": [{"hydrogen_bonds_given_to_the_outer_waters": 0, "hydrogen_bonds_taken_from_them": 4, "ωB97M-V_charge_on_them_e": -0.25, "ωB97M-V_chemical_potential_less_that_with_no_outer_waters_kJ_per_mol": -32.2}, {"hydrogen_bonds_given_to_the_outer_waters": 0, "hydrogen_bonds_taken_from_them": 4, "ωB97M-V_charge_on_them_e": -0.27, "ωB97M-V_chemical_potential_less_that_with_no_outer_waters_kJ_per_mol": -30.5}, {"hydrogen_bonds_given_to_the_outer_waters": 0, "hydrogen_bonds_taken_from_them": 4, "ωB97M-V_charge_on_them_e": -0.26, "ωB97M-V_chemical_potential_less_that_with_no_outer_waters_kJ_per_mol": -31.9}]}, {"species": "[HfCl(H₂O)₇]³⁺", "spin": "singlet", "coordination_number": 8, "shape": "dodecahedral", "bonds_to_the_centre": [{"donor": "Cl", "B3LYP-D4_lengths_Å": [2.479], "ωB97M-V_bond_orders": [0.81]}, {"donor": "H₂O", "B3LYP-D4_lengths_Å": [2.208, 2.215, 2.238, 2.256, 2.257, 2.27, 2.282], "ωB97M-V_bond_orders": [0.44, 0.44, 0.4, 0.4, 0.4, 0.39, 0.36]}], "ωB97M-V_charges_e": {"Hf": 1.73, "Cl": -0.46, "H₂O, on average": 0.25}, "most_positive_proton": {"on": "O", "ωB97M-V_charge_e": 0.458, "B3LYP-D4_bond_length_Å": 0.972}, "ωB97M-V_levels_eV": {"highest filled": -11.136, "lowest empty": 0.207}, "ωB97M-V_dipole_D": 16.92, "ωB97M-V_SMD_solvation_energy_kJ_per_mol": -1954.4, "CCSD_T1_diagnostic": 0.0124, "B3LYP-D4_zero_point_energy_kJ_per_mol": 467.3, "symmetry_number": 1, "searched": {"relaxations by the learned potential": 264, "constitutions ranked by DFT": 8, "forms that DFT began to relax": 6}, "other_forms": [{"form": "[HfCl(H₂O)₈]³⁺", "spin": "singlet", "shape": "capped square antiprismatic", "donors": {"Cl": 1, "H₂O": 8}, "free_energy_above_it_with_no_outer_waters_kJ_per_mol": {"ωB97M-V": 25.8, "PBE0-D3(BJ)": 30.8, "r²SCAN-D4": 25.9, "LC-ωPBE-D3(BJ)": 33.2}}], "B3LYP-D4_harmonic_wavenumbers_cm⁻¹": "51 94 119 129 149 164 170 179 200 201 218 221 222 238 242 258 259 265 275 288 299 309 311 317 321 338 347 360 363 372 400 420 436 464 507 635 654 676 688 706 724 750 1548 1594 1599 1602 1606 1610 1619 3714 3715 3717 3718 3721 3722 3727 3787 3789 3796 3797 3799 3800 3808", "B3LYP-D4_atoms_Å": "Hf 0.000 0.000 0.000; Cl 0.752 -2.229 0.782; O 1.338 0.449 1.778; O -1.293 -0.124 1.846; O -1.982 -0.843 -0.514; O 0.426 -1.179 -1.876; O -0.445 2.113 0.590; O 1.860 0.860 -0.824; O -0.781 1.107 -1.837; H 2.045 -0.170 2.028; H 1.677 1.349 1.929; H -0.859 0.082 2.693; H -2.153 0.331 1.857; H -2.541 -1.343 0.106; H -2.173 -1.168 -1.411; H 1.085 -1.893 -1.908; H 0.405 -0.747 -2.747; H -0.447 2.409 1.516; H -0.122 2.853 0.047; H 2.015 0.927 -1.782; H 2.318 1.603 -0.394; H -0.242 1.841 -2.180; H -1.696 1.436 -1.789", "its_clusters_with_outer_waters": [{"hydrogen_bonds_given_to_the_outer_waters": 12, "hydrogen_bonds_taken_from_them": 1, "ωB97M-V_charge_on_them_e": 0.91, "B3LYP-D4_bonds_to_the_centre_Å": {"Cl": [2.554], "H₂O": [2.175, 2.191, 2.214, 2.223, 2.248, 2.318, 2.318]}, "ωB97M-V_chemical_potential_less_that_with_no_outer_waters_kJ_per_mol": -74.3}], "the_first_cluster's_B3LYP-D4_atoms_Å": "Hf 0.000 0.000 0.000; Cl 1.170 -2.245 -0.339; O 1.558 -0.216 1.702; O -1.044 -0.834 1.737; O -1.741 -1.177 -0.799; O 0.222 -0.229 -2.296; O -0.191 1.733 1.365; O 1.704 1.199 -0.622; O -1.359 1.475 -0.960; H 2.126 -0.998 1.599; H 2.166 0.556 1.826; H -0.888 -0.498 2.683; H -1.979 -1.088 1.702; H -2.534 -1.408 -0.243; H -2.117 -0.844 -1.650; H 0.854 -0.916 -2.565; H 0.485 0.602 -2.765; H -1.003 1.884 1.918; H 0.369 2.551 1.433; H 1.683 1.700 -1.482; H 2.336 1.611 0.029; H -1.070 2.418 -1.111; H -1.860 1.183 -1.770; O 0.858 5.725 -0.271; H 1.656 6.028 -0.733; H 0.383 6.538 -0.028; O -0.962 0.081 4.152; H -1.496 0.875 3.920; H -0.106 0.425 4.451; O -3.928 -1.574 0.702; H -4.662 -1.875 0.144; H -3.934 -2.154 1.509; O -2.398 2.065 2.876; H -3.050 1.795 2.180; H -2.633 2.968 3.136; O -2.869 0.298 -2.782; H -2.797 0.324 -3.748; H -3.792 0.575 -2.543; O 1.118 2.237 -2.978; H 0.504 2.963 -2.708; H 1.683 2.578 -3.688; O -3.774 1.212 0.678; H -2.951 1.332 0.162; H -3.853 0.236 0.784; O 1.260 3.952 1.768; H 1.147 4.647 1.074; H 1.040 4.372 2.613; O -0.613 3.914 -1.720; H -0.115 4.589 -1.198; H -1.323 4.394 -2.173; O 3.089 2.020 1.463; H 2.616 2.857 1.688; H 4.040 2.181 1.545; O -5.241 1.067 -1.730; H -5.587 1.921 -2.031; H -4.858 1.241 -0.840; O -3.783 -3.061 2.950; H -2.923 -3.507 3.011; H -3.821 -2.498 3.740"}], "run_times": ["a search by a learned potential (OrbMol-v2, with a cheap continuum), with single points by B3LYP-D4 in C-PCM water in PySCF, 3 runs (3 to 28 atoms): 18 to 382 s each on 8 vCPUs (AMD EPYC).", "relaxation of the likeliest forms by B3LYP-D4 in C-PCM water, in PySCF, 2 runs (26 to 28 atoms): 802 to 967 s each on 8 vCPUs (AMD EPYC).", "a search by a learned potential (OrbMol-v2, with a cheap continuum), with single points and forces by B3LYP-D4 in C-PCM water in PySCF, 2 runs (23 to 28 atoms): 362 to 392 s each on 8 vCPUs (AMD EPYC).", "relaxation of the likeliest forms by B3LYP-D4 in C-PCM water, in PySCF (3 atoms): 17 s on 4 vCPUs (AMD EPYC).", "vibrations by B3LYP-D4 in C-PCM water, in PySCF (3 atoms): 5 s on 4 vCPUs (AMD EPYC).", "def2-TZVPD single points in PySCF, in four functionals in SMD water, and in ωB97M-V also in C-PCM and a vacuum, 10 runs (1 to 28 atoms): 9 to 922 s each on 4 vCPUs (AMD EPYC, Intel Xeon).", "vibrations by B3LYP-D4 in C-PCM water, in PySCF, 4 runs (23 to 28 atoms): 488 to 1,041 s each on 16 vCPUs (AMD EPYC).", "a search of outer waters by a learned potential (OrbMol-v2, with a cheap continuum), 7 runs (37 to 61 atoms): 419 to 1,482 s each on 32 vCPUs (AMD EPYC, Intel Xeon).", "relaxation with outer waters by B3LYP-D4 in C-PCM water, in PySCF, 11 runs (37 to 61 atoms): 310 to 1,906 s each on 16 vCPUs (AMD EPYC, Intel Xeon).", "a search of outer waters by a learned potential (OrbMol-v2, with a cheap continuum), with a closed-shell stand-in for the centre, 4 runs (59 to 61 atoms): 973 to 2,018 s each on 32 vCPUs (AMD EPYC, Intel Xeon).", "vibrations with outer waters by B3LYP-D4 in C-PCM water, in PySCF, 15 runs (37 to 61 atoms): 642 to 3,308 s each on 32 vCPUs (AMD EPYC, Intel Xeon).", "def2-TZVPD single points in PySCF, in three functionals in SMD water, 4 runs (59 to 61 atoms): 777 to 1,624 s each on 32 vCPUs (AMD EPYC, Intel Xeon).", "single point by B3LYP-D4 in C-PCM water, in PySCF (1 atoms): 11 s on 4 vCPUs (AMD EPYC).", "def2-TZVPD single points in PySCF, in three functionals in SMD water, 3 runs (37 atoms): 535 to 639 s each on 8 vCPUs (AMD EPYC, Intel Xeon)."]}